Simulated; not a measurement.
{"pair": "Lu–W", "atomic_numbers": [71, 74], "series": ["Short-range repulsion between Lu and another atom", "Short-range repulsion between W and another atom"], "about": "The energy of two neutral atoms as they're pushed together, over that of the separate atoms in the same method. It sets how an ion scatters and slows in plasma etching, sputtering and implantation. Each value is that of the lowest electronic state found with the nuclei at rest. A real collision can be too fast to stay in that state, and can eject electrons, and in a solid the neighbours change the last few eV.", "method": "All-electron calculations in PySCF, spin-unrestricted, with scalar relativity (spin-free X2C), Gaussian nuclei, density fitting and no spin–orbit coupling. The basis is Dyall's uncontracted all-electron triple-zeta one, to which we added even-tempered diffuse functions, and d and f functions in its gaps. It has no counterpoise correction. Of the functionals, r²SCAN is the main one, and only ωB97M-V has a term for dispersion.", "search": "At each distance r²SCAN searched the spins and the numbers of filled σ, π, δ and φ orbitals, in the like double-zeta basis, with real orbitals and the symmetry C2v. It moved one electron at a time, tried the neighbouring distances' configurations and orbitals, and tried opposite spins on the two atoms. The other methods ranked up to twelve of its configurations within 2 eV of its lowest, in that basis. Its own lowest few and each of theirs were then run in the triple-zeta basis, where each method gives its lowest. They all start from r²SCAN's orbitals, so they can miss a state that it puts higher or lacks, as where Hartree–Fock would part the two spins further, or slide into another of the same symmetry. No solution's stability was tested, so one may be a saddle point, and too high. For each free atom, up to eight within 2 eV were run in every method. A d-block atom was also run from every high-spin filling of its s and d orbitals, and of their hybrids. Under about 100 eV, Hartree–Fock then made a like search of its own for the pair, and gives the lower of its two results. MP2 and CCSD(T) weren't run on that search's states.", "formulas": "ZBL, Kr–C and Molière aren't calculations of this pair. They're the general screened Coulomb formulas that simulators of sputtering and implantation use, with the last two on Firsov's screening length, as in SDTrimSP's manual (Mutzke et al., report IPP 2019-02).", "numerical_checks": "A sample of 89 pairs was searched again, about twice as widely. Atoms with open d shells are the hardest to search, and there is one such atom in 39 of those pairs, and two in 14. Of the sample's 1845 distances, the second search was over 0.05 eV lower at 5 (at worst by 0.08 eV, for Mg–La at 2.2 Å, or 4% of its energy of 2.11 eV), and the first at 4 (at worst by 0.12 eV, for Br–Zr at 2 Å, or 7.1% of its energy of -1.67 eV). At 24 test geometries of 12 pairs, a much finer grid, exact integrals on the same density, and dropping fewer nearly dependent functions each moved r²SCAN's repulsion by at most 0.004 eV, and at most 0.7%.", "lab_check": "This sort of pair hasn't been checked against measurements, which we have only for pairs of noble gases. Pairs of noble gases missed our check against 26 curves of 14 pairs, which were fitted to the scattering of fast beams between 1954 and 1974, and mostly come from one review (Leonas, Sov. Phys. Usp. 15, 266 (1973)). At the middles of those curves, from 0.4 to 78 eV, r²SCAN's closest approach is off by a mean 5.4% (the mark was 5%, the signed mean is +3.7% and the worst 13%), CCSD(T)'s by 5.4% and the ZBL formula's by 9.7%. In its changes between pairs, of a mean 0.61 Å, r²SCAN is off by 21% (the mark was a third), with the right sign in 219 of the 222 over 0.1 Å.", "doubts": ["All the methods lack spin–orbit coupling, which is strong in W. In rough tests of six pairs with W, Pt, Pb or Bi (smeared r²SCAN without spin, in the double-zeta basis), it raised the repulsion by 8 to 48% at 2 to 5 eV, and moved it by up to 5% near 35 eV, and by at most 0.6% over 200 eV. So the last few eV are probably too low, and the free atom's spin needn't be the real one's."], "free_atoms_in_r²SCAN": {"Lu": {"spin": 1, "highest_filled_level_eV": -2.62}, "W": {"spin": 6, "highest_filled_level_eV": -4.3}}, "energies_eV": [{"distance_Å": 0.4, "r²SCAN": 9988.7, "LDA": 9971.9, "PBE0": 9982.6, "ωB97M-V": 9987.1, "Hartree–Fock": 9980.4, "ZBL": 11810.4, "Kr–C": 9959.7, "Molière": 12268.1}, {"distance_Å": 0.45, "r²SCAN": 6952.2, "LDA": 6938.9, "PBE0": 6948.5, "ωB97M-V": 6952.2, "Hartree–Fock": 6949.0, "ZBL": 8278.0, "Kr–C": 6873.1, "Molière": 8782.6}, {"distance_Å": 0.5, "r²SCAN": 4899.6, "LDA": 4887.8, "PBE0": 4897.0, "ωB97M-V": 4899.9, "Hartree–Fock": 4899.6, "ZBL": 5936.3, "Kr–C": 4852.7, "Molière": 6379.4}, {"distance_Å": 0.6, "r²SCAN": 2498.8, "LDA": 2490.3, "PBE0": 2497.4, "ωB97M-V": 2499.0, "Hartree–Fock": 2498.3, "ZBL": 3218.6, "Kr–C": 2552.0, "Molière": 3472.8}, {"distance_Å": 0.7, "r²SCAN": 1333.3, "LDA": 1327.1, "PBE0": 1332.4, "ωB97M-V": 1333.6, "Hartree–Fock": 1333.0, "ZBL": 1840.1, "Kr–C": 1414.8, "Molière": 1947.3}, {"distance_Å": 0.8, "r²SCAN": 750.1, "LDA": 744.8, "PBE0": 749.8, "ωB97M-V": 750.8, "Hartree–Fock": 752.5, "ZBL": 1095.0, "Kr–C": 813.7, "Molière": 1115.1}, {"distance_Å": 0.9, "r²SCAN": 432.8, "LDA": 428.3, "PBE0": 433.1, "ωB97M-V": 434.1, "Hartree–Fock": 438.3, "ZBL": 672.9, "Kr–C": 480.4, "Molière": 648.7}, {"distance_Å": 1.0, "r²SCAN": 255.0, "LDA": 251.1, "PBE0": 255.6, "ωB97M-V": 256.3, "Hartree–Fock": 261.6, "ZBL": 425.1, "Kr–C": 289.0, "Molière": 382.2}, {"distance_Å": 1.1, "r²SCAN": 153.2, "LDA": 149.8, "PBE0": 154.0, "ωB97M-V": 154.6, "Hartree–Fock": 160.6, "ZBL": 275.1, "Kr–C": 176.3, "Molière": 227.4}, {"distance_Å": 1.2, "r²SCAN": 93.32, "LDA": 90.22, "PBE0": 94.2, "ωB97M-V": 94.66, "Hartree–Fock": 101.1, "ZBL": 182.0, "Kr–C": 108.7, "Molière": 136.4}, {"distance_Å": 1.3, "r²SCAN": 57.17, "LDA": 54.25, "PBE0": 58.03, "ωB97M-V": 58.43, "Hartree–Fock": 65.02, "ZBL": 122.8, "Kr–C": 67.61, "Molière": 82.43}, {"distance_Å": 1.4, "r²SCAN": 34.52, "LDA": 31.78, "PBE0": 35.3, "ωB97M-V": 35.63, "Hartree–Fock": 42.0, "ZBL": 84.34, "Kr–C": 42.33, "Molière": 50.1}, {"distance_Å": 1.5, "r²SCAN": 20.41, "LDA": 17.82, "PBE0": 21.1, "ωB97M-V": 21.41, "Hartree–Fock": 27.5, "ZBL": 58.86, "Kr–C": 26.65, "Molière": 30.61}, {"distance_Å": 1.6, "r²SCAN": 11.8, "LDA": 9.352, "PBE0": 12.4, "ωB97M-V": 12.7, "Hartree–Fock": 17.89, "ZBL": 41.66, "Kr–C": 16.86, "Molière": 18.78}, {"distance_Å": 1.8, "r²SCAN": 3.011, "LDA": 0.876, "PBE0": 3.411, "ωB97M-V": 3.75, "Hartree–Fock": 8.137, "ZBL": 21.63, "Kr–C": 6.831, "Molière": 7.152}, {"distance_Å": 2.0, "r²SCAN": -0.263, "LDA": -2.118, "PBE0": 0.098, "ωB97M-V": 0.487, "Hartree–Fock": 4.165, "ZBL": 11.66, "Kr–C": 2.802, "Molière": 2.758}, {"distance_Å": 2.2, "r²SCAN": -1.321, "LDA": -2.936, "PBE0": -0.981, "ωB97M-V": -0.622, "Hartree–Fock": 1.986, "ZBL": 6.459, "Kr–C": 1.161, "Molière": 1.074}], "closest_approach": {"about": "The turning point of a head-on collision with that energy in the centre-of-mass frame, by interpolating each method's energies.", "values": [{"energy_eV": 1, "distance_Å": {"r²SCAN": 1.896, "LDA": 1.795, "PBE0": 1.92, "ωB97M-V": 1.95, "ZBL": 2.873, "Kr–C": 2.234, "Molière": 2.215}, "formulas'_errors_in_%_of_r²SCAN's_distance": {"ZBL": 51.5, "Kr–C": 17.8, "Molière": 16.8}, "of_the_methods_but_Hartree–Fock": {"spread_in_%_of_r²SCAN's_distance": 8.2, "against_ZBL": "all stop the atoms closer together"}}, {"energy_eV": 3, "distance_Å": {"r²SCAN": 1.8, "LDA": 1.727, "PBE0": 1.816, "ωB97M-V": 1.831, "Hartree–Fock": 2.091, "ZBL": 2.47, "Kr–C": 1.985, "Molière": 1.982}, "formulas'_errors_in_%_of_r²SCAN's_distance": {"ZBL": 37.2, "Kr–C": 10.2, "Molière": 10.1}, "of_the_methods_but_Hartree–Fock": {"spread_in_%_of_r²SCAN's_distance": 5.8, "against_ZBL": "all stop the atoms closer together"}}, {"energy_eV": 10, "distance_Å": {"r²SCAN": 1.628, "LDA": 1.59, "PBE0": 1.637, "ωB97M-V": 1.643, "Hartree–Fock": 1.745, "ZBL": 2.051, "Kr–C": 1.715, "Molière": 1.73}, "formulas'_errors_in_%_of_r²SCAN's_distance": {"ZBL": 26.0, "Kr–C": 5.4, "Molière": 6.3}, "of_the_methods_but_Hartree–Fock": {"spread_in_%_of_r²SCAN's_distance": 3.2, "against_ZBL": "all stop the atoms closer together"}}, {"energy_eV": 30, "distance_Å": {"r²SCAN": 1.427, "LDA": 1.41, "PBE0": 1.432, "ωB97M-V": 1.434, "Hartree–Fock": 1.479, "ZBL": 1.699, "Kr–C": 1.474, "Molière": 1.504}, "formulas'_errors_in_%_of_r²SCAN's_distance": {"ZBL": 19.0, "Kr–C": 3.3, "Molière": 5.4}, "of_the_methods_but_Hartree–Fock": {"spread_in_%_of_r²SCAN's_distance": 1.7, "against_ZBL": "all stop the atoms closer together"}}, {"energy_eV": 100, "distance_Å": {"r²SCAN": 1.186, "LDA": 1.18, "PBE0": 1.188, "ωB97M-V": 1.189, "Hartree–Fock": 1.202, "ZBL": 1.354, "Kr–C": 1.217, "Molière": 1.262}, "formulas'_errors_in_%_of_r²SCAN's_distance": {"ZBL": 14.2, "Kr–C": 2.7, "Molière": 6.4}, "of_the_methods_but_Hartree–Fock": {"spread_in_%_of_r²SCAN's_distance": 0.8, "against_ZBL": "all stop the atoms closer together"}}, {"energy_eV": 300, "distance_Å": {"r²SCAN": 0.969, "LDA": 0.966, "PBE0": 0.969, "ωB97M-V": 0.97, "Hartree–Fock": 0.973, "ZBL": 1.08, "Kr–C": 0.993, "Molière": 1.046}, "formulas'_errors_in_%_of_r²SCAN's_distance": {"ZBL": 11.4, "Kr–C": 2.4, "Molière": 8.0}, "of_the_methods_but_Hartree–Fock": {"spread_in_%_of_r²SCAN's_distance": 0.4, "against_ZBL": "all stop the atoms closer together"}}, {"energy_eV": 1000, "distance_Å": {"r²SCAN": 0.749, "LDA": 0.748, "PBE0": 0.749, "ωB97M-V": 0.749, "Hartree–Fock": 0.749, "ZBL": 0.818, "Kr–C": 0.762, "Molière": 0.82}, "formulas'_errors_in_%_of_r²SCAN's_distance": {"ZBL": 9.2, "Kr–C": 1.7, "Molière": 9.4}, "of_the_methods_but_Hartree–Fock": {"spread_in_%_of_r²SCAN's_distance": 0.1, "against_ZBL": "all stop the atoms closer together"}}, {"energy_eV": 3000, "distance_Å": {"r²SCAN": 0.572, "LDA": 0.572, "PBE0": 0.572, "ωB97M-V": 0.572, "Hartree–Fock": 0.572, "ZBL": 0.612, "Kr–C": 0.574, "Molière": 0.625}, "formulas'_errors_in_%_of_r²SCAN's_distance": {"ZBL": 7.0, "Kr–C": 0.3, "Molière": 9.2}, "of_the_methods_but_Hartree–Fock": {"spread_in_%_of_r²SCAN's_distance": 0.1, "against_ZBL": "all stop the atoms closer together"}}]}, "momentum_transfer_cross_section": {"about": "The classical scattering integral of 1 − cos θ over the impact area, at that energy in the centre-of-mass frame, by our own quadrature. A calculated curve counts only where it's positive, so the pair's attraction is left out. The nuclear stopping is the energy that the moving atom loses to one at rest, integrated over the impact area, and so is that area times half its loss in a head-on collision. It's for the elements' mean masses, and leaves out electronic stopping.", "values": [{"energy_eV": 100, "area_Å²": {"r²SCAN": 4.98, "LDA": 4.92, "PBE0": 5.0, "ωB97M-V": 5.0, "ZBL": 6.58, "Kr–C": 5.21, "Molière": 5.53}, "formulas'_errors_in_%_of_r²SCAN's_area": {"ZBL": 32.1, "Kr–C": 4.7, "Molière": 11.1}, "nuclear_stopping": {"Lu on W": {"energy_in_the_laboratory_eV": 195, "eV_Å²": {"r²SCAN": 486.0, "ZBL": 641.0}}, "W on Lu": {"energy_in_the_laboratory_eV": 205, "eV_Å²": {"r²SCAN": 510.0, "ZBL": 674.0}}}}, {"energy_eV": 300, "area_Å²": {"r²SCAN": 3.38, "LDA": 3.36, "PBE0": 3.39, "ωB97M-V": 3.39, "ZBL": 4.24, "Kr–C": 3.54, "Molière": 3.88}, "formulas'_errors_in_%_of_r²SCAN's_area": {"ZBL": 25.5, "Kr–C": 4.8, "Molière": 14.9}, "nuclear_stopping": {"Lu on W": {"energy_in_the_laboratory_eV": 586, "eV_Å²": {"r²SCAN": 989.0, "ZBL": 1240.0}}, "W on Lu": {"energy_in_the_laboratory_eV": 615, "eV_Å²": {"r²SCAN": 1040.0, "ZBL": 1300.0}}}}, {"energy_eV": 1000, "area_Å²": {"r²SCAN": 2.07, "LDA": 2.07, "PBE0": 2.07, "ωB97M-V": 2.07, "ZBL": 2.5, "Kr–C": 2.16, "Molière": 2.46}, "formulas'_errors_in_%_of_r²SCAN's_area": {"ZBL": 20.4, "Kr–C": 4.0, "Molière": 18.7}, "nuclear_stopping": {"Lu on W": {"energy_in_the_laboratory_eV": 1952, "eV_Å²": {"r²SCAN": 2020.0, "ZBL": 2430.0}}, "W on Lu": {"energy_in_the_laboratory_eV": 2051, "eV_Å²": {"r²SCAN": 2120.0, "ZBL": 2560.0}}}}, {"energy_eV": 3000, "area_Å²": {"r²SCAN": 1.24, "LDA": 1.24, "PBE0": 1.24, "ωB97M-V": 1.24, "ZBL": 1.44, "Kr–C": 1.26, "Molière": 1.49}, "formulas'_errors_in_%_of_r²SCAN's_area": {"ZBL": 16.4, "Kr–C": 2.0, "Molière": 20.1}, "nuclear_stopping": {"Lu on W": {"energy_in_the_laboratory_eV": 5855, "eV_Å²": {"r²SCAN": 3630.0, "ZBL": 4220.0}}, "W on Lu": {"energy_in_the_laboratory_eV": 6152, "eV_Å²": {"r²SCAN": 3810.0, "ZBL": 4430.0}}}}]}, "electronic_states": {"about": "In r²SCAN. The screening is the energy as a share of the bare nuclei's repulsion. The spin is the excess of electrons with one spin over those with the other, or 2S. Where S² is well over S(S + 1), the determinant mixes several spin states, and its spin needn't be the true ground state's. Other methods' spins are given where their lowest configuration's differs. A dipole is positive if the second atom's end is. The next configuration's energy is over the lowest's, and is given only where one that was run lies within 1 eV. It has to differ in its numbers of σ, π, δ or φ electrons, or of doubly filled orbitals.", "values": [{"distance_Å": 0.4, "screening": 0.0528, "electrons": "48 σ, 60 π, 28 δ, 9 φ", "spin": 1, "S²": 0.76, "highest_filled_level_eV": -2.62, "dipole_D": -0.82, "next_configuration_eV": 0.12, "starts_tried": 19}, {"distance_Å": 0.45, "screening": 0.0414, "electrons": "49 σ, 60 π, 28 δ, 8 φ", "spin": 5, "S²": 8.76, "highest_filled_level_eV": -3.49, "dipole_D": 0.84, "spin_in_other_methods": {"Hartree–Fock": 3}, "next_configuration_eV": 0.37, "starts_tried": 27}, {"distance_Å": 0.5, "screening": 0.0324, "electrons": "49 σ, 60 π, 28 δ, 8 φ", "spin": 1, "S²": 0.75, "highest_filled_level_eV": -1.97, "dipole_D": -0.73, "next_configuration_eV": 0.4, "starts_tried": 11}, {"distance_Å": 0.6, "screening": 0.0198, "electrons": "49 σ, 60 π, 28 δ, 8 φ", "spin": 1, "S²": 0.76, "highest_filled_level_eV": -5.18, "dipole_D": 0.15, "starts_tried": 9}, {"distance_Å": 0.7, "screening": 0.0123, "electrons": "49 σ, 60 π, 28 δ, 8 φ", "spin": 1, "S²": 0.75, "highest_filled_level_eV": -5.55, "dipole_D": 0.27, "starts_tried": 7}, {"distance_Å": 0.8, "screening": 0.00793, "electrons": "49 σ, 60 π, 28 δ, 8 φ", "spin": 1, "S²": 0.75, "highest_filled_level_eV": -5.62, "dipole_D": 0.31, "next_configuration_eV": 0.37, "starts_tried": 6}, {"distance_Å": 0.9, "screening": 0.00515, "electrons": "50 σ, 59 π, 28 δ, 8 φ", "spin": 1, "S²": 0.75, "highest_filled_level_eV": -4.54, "dipole_D": 0.15, "starts_tried": 8}, {"distance_Å": 1.0, "screening": 0.00337, "electrons": "50 σ, 59 π, 28 δ, 8 φ", "spin": 1, "S²": 0.75, "highest_filled_level_eV": -4.07, "dipole_D": 0.26, "starts_tried": 12}, {"distance_Å": 1.1, "screening": 0.00223, "electrons": "50 σ, 59 π, 28 δ, 8 φ", "spin": 1, "S²": 0.75, "highest_filled_level_eV": -3.82, "dipole_D": 0.23, "starts_tried": 13}, {"distance_Å": 1.2, "screening": 0.00148, "electrons": "50 σ, 59 π, 28 δ, 8 φ", "spin": 1, "S²": 0.76, "highest_filled_level_eV": -3.74, "dipole_D": 0.04, "next_configuration_eV": 0.91, "starts_tried": 14}, {"distance_Å": 1.3, "screening": 0.000982, "electrons": "50 σ, 59 π, 28 δ, 8 φ", "spin": 1, "S²": 0.76, "highest_filled_level_eV": -3.79, "dipole_D": -0.26, "next_configuration_eV": 0.14, "starts_tried": 19}, {"distance_Å": 1.4, "screening": 0.000639, "electrons": "50 σ, 60 π, 27 δ, 8 φ", "spin": 1, "S²": 0.76, "highest_filled_level_eV": -3.59, "dipole_D": -0.58, "next_configuration_eV": 0.5, "starts_tried": 16}, {"distance_Å": 1.5, "screening": 0.000405, "electrons": "50 σ, 60 π, 27 δ, 8 φ", "spin": 1, "S²": 0.76, "highest_filled_level_eV": -3.16, "dipole_D": -1.04, "next_configuration_eV": 0.93, "starts_tried": 14}, {"distance_Å": 1.6, "screening": 0.000249, "electrons": "50 σ, 60 π, 27 δ, 8 φ", "spin": 1, "S²": 0.76, "highest_filled_level_eV": -2.88, "dipole_D": -1.53, "spin_in_other_methods": {"Hartree–Fock": 3}, "next_configuration_eV": 0.28, "starts_tried": 18}, {"distance_Å": 1.8, "screening": 7.16e-05, "electrons": "51 σ, 60 π, 26 δ, 8 φ", "spin": 3, "S²": 3.81, "highest_filled_level_eV": -3.77, "dipole_D": -2.35, "next_configuration_eV": 0.57, "starts_tried": 18}, {"distance_Å": 2.0, "screening": -6.95e-06, "electrons": "51 σ, 60 π, 26 δ, 8 φ", "spin": 3, "S²": 3.91, "highest_filled_level_eV": -3.66, "dipole_D": -2.29, "spin_in_other_methods": {"Hartree–Fock": 5}, "next_configuration_eV": 0.72, "starts_tried": 27}, {"distance_Å": 2.2, "screening": -3.84e-05, "electrons": "51 σ, 60 π, 26 δ, 8 φ", "spin": 3, "S²": 4.02, "highest_filled_level_eV": -3.36, "dipole_D": -2.25, "spin_in_other_methods": {"ωB97M-V": 5, "Hartree–Fock": 5}, "next_configuration_eV": 0.27, "starts_tried": 20}]}, "convergence_with_the_basis": [{"distance_Å": 0.6, "r²SCAN_eV": {"double_zeta": 2518.2, "triple_zeta": 2498.8, "quadruple_zeta": 2493.9}, "triple_over_quadruple_in_%": 0.2}, {"distance_Å": 1.0, "r²SCAN_eV": {"double_zeta": 259.9, "triple_zeta": 255.0, "quadruple_zeta": 252.4}, "triple_over_quadruple_in_%": 1.0}, {"distance_Å": 1.4, "r²SCAN_eV": {"double_zeta": 34.6, "triple_zeta": 34.52, "quadruple_zeta": 33.95}, "triple_over_quadruple_in_%": 1.7}, {"distance_Å": 1.8, "r²SCAN_eV": {"double_zeta": 3.017, "triple_zeta": 3.011, "quadruple_zeta": 2.965}, "triple_over_quadruple_in_%": 1.6}], "against_VASP": {"about": "How close VASP's PAW files can come. These are other runs than those above: r²SCAN without spin and with Fermi smearing of 0.3 eV, for the pair and its atoms, so that both codes treat spin and occupations alike. The values are free energies. VASP had its PBE-made files, a cubic box of 11 Å and the stated cutoff. Its error is against PySCF with all electrons, and includes those of its frozen cores, its overlapping spheres, its cutoff and its box, and that of PySCF's basis. The box's reached 3.5% in tests with Cs, at 3 eV. VASP's error is given as a percentage only where the all-electron repulsion is over 3 eV. A null is a run that didn't converge or finish, as VASP's may not where its spheres overlap far.", "values": [{"distance_Å": 1.2, "all_electrons_eV": 90.68, "VASP_eV": {"Lu_3 and W at 400 eV": 42.05, "Lu and W_sv at 400 eV": 138.4, "Lu and W_sv_GW at 900 eV": 121.3}, "error_in_%": {"Lu_3 and W at 400 eV": -53.6, "Lu and W_sv at 400 eV": 52.6, "Lu and W_sv_GW at 900 eV": 33.8}}, {"distance_Å": 1.3, "all_electrons_eV": 54.36, "VASP_eV": {"Lu_3 and W at 400 eV": 26.38, "Lu and W_sv at 400 eV": 83.4, "Lu and W_sv_GW at 900 eV": 72.48}, "error_in_%": {"Lu_3 and W at 400 eV": -51.5, "Lu and W_sv at 400 eV": 53.4, "Lu and W_sv_GW at 900 eV": 33.3}}, {"distance_Å": 1.4, "all_electrons_eV": 31.84, "VASP_eV": {"Lu_3 and W at 400 eV": 15.8, "Lu and W_sv at 400 eV": 49.06, "Lu and W_sv_GW at 900 eV": 41.74}, "error_in_%": {"Lu_3 and W at 400 eV": -50.4, "Lu and W_sv at 400 eV": 54.1, "Lu and W_sv_GW at 900 eV": 31.1}}, {"distance_Å": 1.5, "all_electrons_eV": 17.81, "VASP_eV": {"Lu_3 and W at 400 eV": 8.765, "Lu and W_sv at 400 eV": 27.85, "Lu and W_sv_GW at 900 eV": 23.0}, "error_in_%": {"Lu_3 and W at 400 eV": -50.8, "Lu and W_sv at 400 eV": 56.3, "Lu and W_sv_GW at 900 eV": 29.1}}, {"distance_Å": 1.6, "all_electrons_eV": 9.167, "VASP_eV": {"Lu_3 and W at 400 eV": 4.176, "Lu and W_sv at 400 eV": 14.98, "Lu and W_sv_GW at 900 eV": 11.92}, "error_in_%": {"Lu_3 and W at 400 eV": -54.4, "Lu and W_sv at 400 eV": 63.4, "Lu and W_sv_GW at 900 eV": 30.0}}, {"distance_Å": 1.8, "all_electrons_eV": 0.741, "VASP_eV": {"Lu_3 and W at 400 eV": -0.703, "Lu and W_sv at 400 eV": 2.644, "Lu and W_sv_GW at 900 eV": 1.575}}, {"distance_Å": 2.0, "all_electrons_eV": -2.343, "VASP_eV": {"Lu_3 and W at 400 eV": -2.782, "Lu and W_sv at 400 eV": -1.816, "Lu and W_sv_GW at 900 eV": -2.089}}, {"distance_Å": 2.2, "all_electrons_eV": -3.375, "VASP_eV": {"Lu_3 and W at 400 eV": -3.54, "Lu and W_sv at 400 eV": -3.229, "Lu and W_sv_GW at 900 eV": -3.284}}, {"distance_Å": 2.4, "all_electrons_eV": -3.515, "VASP_eV": {"Lu_3 and W at 400 eV": -3.576, "Lu and W_sv at 400 eV": -3.439, "Lu and W_sv_GW at 900 eV": -3.463}}]}, "notes_on_the_results": {"doubts": ["It has no MP2 or CCSD(T), since these atoms' levels have no common gap under which to freeze their cores and leave few enough electrons."]}, "run_times": ["a free atom's levels in PySCF, in r²SCAN and then Hartree–Fock, to choose its frozen core, 2 runs (1 atoms): 18 s each on 16 vCPUs (AMD EPYC).", "all-electron runs of a free atom in PySCF: a search of its configurations in r²SCAN, and then LDA, PBE0, ωB97M-V, Hartree–Fock, 2 runs (1 atoms): 146 to 261 s each on 16 vCPUs (AMD EPYC).", "all-electron runs of the pair at each distance in PySCF: a search of its configurations in r²SCAN, and then LDA, PBE0, ωB97M-V, Hartree–Fock (2 atoms): 24,221 s on 32 vCPUs (Intel Xeon).", "a search of the pair's configurations, in all-electron Hartree–Fock in PySCF (2 atoms): 14,027 s on 32 vCPUs (Intel Xeon).", "all-electron runs of a free atom in PySCF, from each high-spin filling of its s and d orbitals: r²SCAN, LDA, PBE0, ωB97M-V, Hartree–Fock, 2 runs (1 atoms): 156 to 175 s each on 16 vCPUs (AMD EPYC).", "all-electron r²SCAN single points without spin in PySCF, of the pair and its atoms (2 atoms): 832 s on 16 vCPUs (AMD EPYC)."]}